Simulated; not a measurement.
{"formula": "WNiPt2", "space_group": "Pmmm", "property": "Bader charges", "method": {"name": "r²SCAN, with Bader's analysis of the density", "program": "our DFT code", "known_error": "In our tests on over 100 crystals, our DFT code's and VASP's mean charges of an element differed by 0.01 e in the median, and by about 0.3 e at most, in perchlorates, where our DFT code's match a calculation with all the electrons."}, "notes": ["A Bader charge is not an oxidation state: in a salt it's usually smaller, and in an alloy it also counts how the atoms share the space.", "Our own script averages the atoms' charges, and gives any maximum of the density on a bond between two like atoms of a non-metal or metalloid to those atoms.", "Electrons between the atoms, as in an electride, count as an atom's unless the density has a maximum there.", "The values leave out spin–orbit coupling."], "values": {"mean_charges_e": {"W": 1.1, "Ni": 0.19, "Pt": -0.64}, "mean_basin_volumes_Å3": {"W": 12.9, "Ni": 10.7, "Pt": 16.5}}, "structure": {"cell": {"a": 2.736, "b": 3.866, "c": 5.345}, "sites": [["W", "1a", 0, 0, 0], ["Ni", "1c", 0, 0, 0.5], ["Pt", "2t", 0.5, 0.5, 0.2537]], "relaxed_in": "r²SCAN", "starting_structure": "a calculated one from the Alexandria database"}, "ground_state": {"method": "r²SCAN", "program": "our DFT code", "energy_above_hull_meV_per_atom": 57, "magnetic_order": "none"}, "run_times": {"this_property": ["Our DFT code, r²SCAN single point with Bader charges (4 atoms, 3,672 k-points): 73 s on 4 vCPUs (Intel Xeon)."]}}